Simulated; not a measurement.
{"property": "energy of a planar fault", "host": "CdTe", "host_structure": "zinc-blende", "fault": "intrinsic stacking fault on (1 1 1)", "condition": "10×10²⁰ free holes per cm³", "series": ["The intrinsic stacking fault on (1 1 1) in zinc-blende CdTe, by free carriers"], "definition": "The energy is the excess over the perfect crystal, for each unit of the fault's area. The carriers have a uniform background of opposite charge in place of dopants, in the neutral crystal's lattice. The smearing weakens their binding, and a deep level can draw only on the carriers of this short cell.", "method": "r²SCAN, with plane waves and PAW, in a periodic cell of 28 atoms with no vacuum, and one fault in its 53 Å. The stacking defines the structure, so none was searched for. The atoms and the cell relaxed along the normal, keeping the threefold symmetry. The plane waves faded out smoothly about a cutoff of 390 eV, with Gaussian smearing of 0.1 eV, and energies are taken to zero width. It was relaxed on 11×11×1 k-points, and its energy is on 22×22×2. The DFT code's search for lower electronic states ran on each final structure, and included magnetic ones. HSE06, PBEsol and LDA repeated it as single points on r²SCAN's structures, at 300, 300 and 300 eV. The structures were scaled by 0.990 for PBEsol and 0.977 for LDA, which brings the pure host to that functional's own volume. HSE06 took the coarser mesh, and its energies add r²SCAN's change from that to the finer one. There is no spin–orbit coupling, and no vibration or temperature. Neighbours are listed out to 3.46 Å, or to 1.22 times the nearest one's distance if that is more.", "known_errors": "Against measured intrinsic, I2 and single Shockley faults in 20 semiconductors, the median error was 10% (6 mJ/m²) in r²SCAN, 11% in HSE06, 18% in PBEsol and 29% in LDA. r²SCAN missed by a factor of 1.7 to 4.6 in ZnO, where it was low, and in GaN, InN, BeO, ZnS and ZnSe, where it was high. Other stackings' energies weren't checked. Cells half as long again moved 14 faults' energies by 1.2 mJ/m² (0.5%) on average, and at most by 9 (2.5%). The effect of strain or of carriers hasn't been checked against measurements.", "fault_energy_mJ_per_m2": {"r2SCAN": 10.2, "HSE06": 10.0, "PBEsol": 12.9, "LDA": 15.9}, "agreement": "The methods agree on the sign. They span 5.9, or 48% of their mean size.", "at_the_fault_r2SCAN": {"energy_for_each_cell_of_the_plane_meV": 11.9, "area_of_that_cell_ang2": 18.62, "on_the_coarser_mesh_mJ_per_m2": 9.7, "expansion_along_the_normal_ang": 0.024, "layers_by_cubic_or_hexagonal_stacking": "cccccchhcccccc", "nearest_inequivalent_atoms": [{"element": "Te", "height_ang": -4.27, "stacking": "cubic", "neighbours_ang": "4 Cd at 2.841", "bader_charge_e": -0.56}, {"element": "Cd", "height_ang": -3.32, "stacking": "hexagonal", "neighbours_ang": "4 Te at 2.842", "bader_charge_e": 0.64}, {"element": "Te", "height_ang": -0.48, "stacking": "hexagonal", "neighbours_ang": "4 Cd at 2.843", "bader_charge_e": -0.57}, {"element": "Cd", "height_ang": 0.48, "stacking": "hexagonal", "neighbours_ang": "4 Te at 2.842", "bader_charge_e": 0.64}, {"element": "Te", "height_ang": 3.32, "stacking": "hexagonal", "neighbours_ang": "4 Cd at 2.841", "bader_charge_e": -0.56}, {"element": "Cd", "height_ang": 4.27, "stacking": "cubic", "neighbours_ang": "4 Te at 2.840", "bader_charge_e": 0.64}]}, "perfect_crystal_r2SCAN": {"space_group": "F-43m (216)", "unstrained_cell_to_which_the_indices_refer": {"a_ang": 6.558, "b_ang": 6.558, "c_ang": 6.558, "alpha": 90.0, "beta": 90.0, "gamma": 90.0}, "bulk_modulus_at_fixed_shape_and_sites_GPa": 40, "unstrained_gap_eV": 1.17, "atoms": [{"element": "Te", "neighbours_ang": "4 Cd at 2.839", "bader_charge_e": -0.56}, {"element": "Cd", "neighbours_ang": "4 Te at 2.839", "bader_charge_e": 0.63}]}, "structure_r2SCAN": {"space_group": "P3m1 (156)", "cell_ang": [[4.637, 0.0, 0.0], [2.318, 4.016, 0.0], [0.0, 0.0, 53.027]], "atoms_ang": ["Cd 0.000 0.000 -0.012", "Te 0.000 0.000 2.827", "Cd 4.637 2.677 3.773", "Te 4.637 2.677 6.613", "Cd 2.318 1.339 7.559", "Te 2.318 1.339 10.398", "Cd 0.000 0.000 11.345", "Te 0.000 0.000 14.184", "Cd 4.637 2.677 15.131", "Te 4.637 2.677 17.970", "Cd 2.318 1.339 18.917", "Te 2.318 1.339 21.757", "Cd 0.000 0.000 22.709", "Te 0.000 0.000 25.553", "Cd 2.318 1.339 26.507", "Te 2.318 1.339 29.351", "Cd 0.000 0.000 30.300", "Te 0.000 0.000 33.140", "Cd 4.637 2.677 34.086", "Te 4.637 2.677 36.927", "Cd 2.318 1.339 37.872", "Te 2.318 1.339 40.712", "Cd 0.000 0.000 41.658", "Te 0.000 0.000 44.498", "Cd 4.637 2.677 45.444", "Te 4.637 2.677 48.283", "Cd 2.318 1.339 49.229", "Te 2.318 1.339 52.069"]}, "notes_on_the_results": {"doubts": ["In HSE06 the DFT code warned of excitonic_instability. That is a numerical caution on a cell with little or no gap, and not a finding."]}, "run_times": ["r²SCAN relaxation of the perfect crystal, in the DFT code (2 atoms): 9 s on 8 vCPUs (AMD EPYC).", "r²SCAN relaxation of a fault, with single points of it and of the perfect crystal, in the DFT code (28 atoms): 775 s on 16 vCPUs (Intel Xeon).", "HSE06 single points on r²SCAN's structures, in the DFT code (28 atoms): 1,100 s on 16 vCPUs (AMD EPYC).", "PBEsol search for the perfect crystal's volume, in the DFT code (2 atoms): 4 s on 8 vCPUs (AMD EPYC).", "PBEsol single points on r²SCAN's structures, in the DFT code (28 atoms): 438 s on 16 vCPUs (AMD EPYC 9755).", "LDA search for the perfect crystal's volume, in the DFT code (2 atoms): 3 s on 8 vCPUs (AMD EPYC).", "LDA single points on r²SCAN's structures, in the DFT code (28 atoms): 439 s on 16 vCPUs (Intel Xeon)."]}